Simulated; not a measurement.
{"formula": "CoPt3", "space_group": "Pm-3m", "property": "relaxed structure and ground state", "method": {"name": "r²SCAN0", "program": "dft", "in_general": "The crystal is relaxed with density functional theory in a plane-wave PAW code, using r²SCAN0, a hybrid of r²SCAN with a quarter of exact exchange, with spin. DFT starts from a learned potential's guess (PET-MAD or PET-OMat) where that lies near the starting structure, and from the starting structure too where the guess goes far. A few collinear magnetic orders are tried wherever a moment survives, and the relaxation keeps the starting symmetry unless such an order lowers it. All this is at 0 K, for perfectly ordered crystals, without zero-point energy, spin–orbit coupling, a Hubbard U or long-range dispersion forces. Here r²SCAN relaxes each crystal first and searches its magnetic orders. r²SCAN0 then relaxes it again on a coarser k-mesh, and its energy is corrected to the usual mesh by the change that r²SCAN shows between the two. In HSE06, where we tested it, that leaves an error of about 2 meV per atom in an insulator, and up to 20 in a metal. Where both functionals give a crystal no moments and a gap of over 0.15 eV, and r²SCAN shows that the coarser mesh displaces its structure, that is corrected in the same way.", "caveats": ["In a magnetic alloy or element, r²SCAN0 has several states of the d orbitals, and one of lower symmetry may lie below this one. In our tests in HSE06 one did in four of eight such metals, by 0.04 to 0.21 eV per atom. Opposed spins can themselves lower the symmetry and reach such a state, so the difference between the two orders may be off by as much.", "The hcp Co that was compared keeps the crystal's symmetry. In our tests in HSE06, a state of its d orbitals with lower symmetry lay up to 0.11 eV per atom below that, though still above fcc Co."]}, "notes": ["In a magnetic alloy or element, r²SCAN0 has several states of the d orbitals, and one of lower symmetry may lie below this one. In our tests in HSE06 one did in four of eight such metals, by 0.04 to 0.21 eV per atom. Opposed spins can themselves lower the symmetry and reach such a state, so the difference between the two orders may be off by as much.", "r²SCAN0 began from r²SCAN's result, and ran on a coarser k-mesh. Its energy is corrected to the usual mesh by the change that r²SCAN shows between the two, which in a metal leaves it uncertain by 5 to 20 meV per atom.", "The hcp Co that was compared keeps the crystal's symmetry. In our tests in HSE06, a state of its d orbitals with lower symmetry lay up to 0.11 eV per atom below that, though still above fcc Co."], "values": {"volume_Å3_per_atom": 14.59, "density_g_per_cm3": 18.33, "formation_energy_eV_per_atom": -0.422, "band_gap_eV": 0.0, "magnetic_order": "ferromagnetic", "net_spin_moment_μB_per_formula_unit": 3.71, "largest_atomic_spin_moment_μB": 2.58}, "structure": {"cell": {"a": 3.879}, "sites": [["Co", "1a", 0, 0, 0], ["Pt", "3c", 0, 0.5, 0.5]], "relaxed_in": "r²SCAN0", "starting_structure": "a measured one from the Crystallography Open Database", "before_relaxation": {"space_group": "Pm-3m", "cell": {"a": 3.831}, "sites": [["Co", "1a", 0, 0, 0], ["Pt", "3c", 0, 0.5, 0.5]]}}, "measured": ["Measured at an unlisted temperature: a = 3.831 Å (Geisler and Martin, Journal of Applied Physics 23, 375, 1952; COD 1524398). The relaxed volume is 3.8% larger."], "notes_on_the_results": {"notes": ["Relaxed CoPt₃: space group Pm-3m, 4 atoms in the primitive cell, 14.59 Å³ per atom, 18.33 g/cm³", "Neighbours: Co has 12 Pt at 2.74 Å [cuboctahedron]. Pt has 4 Co at 2.74 Å and 8 Pt at 2.74 Å [cuboctahedron]. The shortest Co–Co distance is 3.88 Å.", "Formation energy: −0.422 eV per atom, from hcp Co (space group P6_3/mmc, antiferromagnetic in the lowest state that our search found in r²SCAN0, unlike the real metal) and fcc Pt (space group Fm-3m, ferromagnetic in the lowest state that our search found in r²SCAN0, unlike the real metal).", "Magnetism: ferromagnetic, with a net moment of 3.71 μB per formula unit (μ₀M = 0.741 T). The moments within atomic spheres, whose radii are about 0.4 of each atom's shortest bond and so grow with it, are Co 2.58, Pt 0.46 μB. r²SCAN searched the magnetic orders from six collinear starts, and its best with opposed spins was then relaxed in r²SCAN0 too. In r²SCAN0 that lies 187 meV per Co above parallel spins, give or take 80 on these k-meshes. In r²SCAN itself, the best order with opposed spins lies 50 meV per Co above parallel spins.", "r²SCAN had relaxed the crystal to 14.50 Å³ per atom.", "Band gap (r²SCAN0): none, so it is a metal."]}, "run_times": {"this_calculation": ["r²SCAN single point, 14 runs: from 3 s (4 atoms, 9×9×9 k-mesh, light settings) to 38 s (8 atoms, 810 k-points, spin-polarised) on 4 vCPUs (Intel Xeon), summing to 3.1 min.", "r²SCAN single point (16 atoms, 256 k-points, spin-polarised, light settings): 11 s on 16 vCPUs (AMD EPYC).", "r²SCAN relaxation (4 atoms, 686 k-points, spin-polarised, 4 steps): 11 s on 4 vCPUs (Intel Xeon).", "r²SCAN relaxation (4 atoms, 3,456 k-points, spin-polarised, 4 steps): 35 s on 16 vCPUs (AMD EPYC).", "r²SCAN single point (8 atoms, 810 k-points, spin-polarised): 58 s on 16 vCPUs (Intel Xeon).", "r²SCAN0 single point, 4 runs (spin-polarised): from 49 s (4 atoms, 432 k-points) to 7.4 min (8 atoms, 216 k-points) on 16 vCPUs, summing to 14 min.", "r²SCAN0 relaxation, 2 runs (spin-polarised, 4 steps): 3.5 min (4 atoms, 432 k-points) and 9.1 min (8 atoms, 216 k-points) on 16 vCPUs.", "Together these used 7.9 vCPU-hours."]}}